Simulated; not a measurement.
{"formula": "Sr2CoTaO6", "space_group": "Fm-3m", "property": "point defect", "of": {"defect": "O vacancy"}, "method": {"name": "DD-RSH-CAM supercell at one k-point, with the atoms held where r²SCAN left them after a search in PBEsol, and corrected for its size", "program": "VASP 6.6.1, with our DFT code for the band gap and the permittivities, and pydefect 0.10.1 for the correction", "known_error": "Seven anion vacancies' levels were 0.2 eV from measured ones on average."}, "notes": ["Charges from +2 to 0 were calculated, in a supercell of 60 atoms whose images lie 9.5 Å apart. There, at one mean-value k-point, away from Γ, VASP relaxed seven defect structures with PBEsol, and then, with r²SCAN, the best at each charge that the defect held. A relaxation stops, often at its first step in the second functional, once it is predicted to gain under 4 meV more in the first or 8 meV in the second, and that gain is counted. One that runs out of steps may have up to 50 meV left. The size correction (after Kumagai and Oba) uses a static permittivity of 21.", "The host's Co may turn high-spin beside a defect, which wasn't sought, so lower states may have been missed.", "The remaining notes are on the crystal's structure and ground state.", "The gap in r²SCAN is typically 20 to 30% too narrow, by our tests."], "caution": "Some of these results are doubtful; see the notes after them.", "values": {"host_band_gap_eV": 5.68, "stable_charges": [2, 1, 0], "further_charges_may_be_stable": true, "transition_levels": [{"charges": "+2/+1", "above_valence_band_eV": 1.9, "below_conduction_band_eV": 3.78}, {"charges": "+1/0", "above_valence_band_eV": 4.85, "below_conduction_band_eV": 0.83}]}, "structure": {"cell": {"a": 7.765}, "sites": [["Sr", "8c", 0.25, 0.25, 0.25], ["Co", "4a", 0, 0, 0], ["Ta", "4b", 0.5, 0.5, 0.5], ["O", "24e", 0.2461, 0, 0]], "relaxed_in": "r²SCAN", "starting_structure": "a calculated one from the Open Quantum Materials Database"}, "ground_state": {"method": "r²SCAN", "program": "our DFT code", "energy_above_hull_meV_per_atom": 0, "magnetic_order": "none"}, "notes_on_the_results": {"notes": ["VASP then ran DD-RSH-CAM on three of the defect's structures and on the perfect cell, with the atoms held. Those are the states that were stable in r²SCAN or might become so, and the hybrid hasn't tested any other charge. The valence-band top is the perfect cell's highest level, moved by r²SCAN's step from its k-point to the true top, and the gap of 5.7 eV is DD-RSH-CAM's by our DFT code. These values leave out spin–orbit coupling, which narrows the ground state's gap by 0.03 eV. DD-RSH-CAM's share of exact exchange falls from 100% at short range to 18% at long range, which is the inverse of the crystal's electronic permittivity, and is half way between at 0.3 Å. Where a band edge is made of d levels whose shell isn't full, DD-RSH-CAM's gap can be far too wide: by 1 to 3 eV in the monoxides from MnO to NiO (Liu et al., 2020, J. Phys.: Condens. Matter 32, 015502). In our tests it is 0.7 eV too wide in TiO₂, whose shell is empty, and in LiCoO₂, whose cobalt has no moment, it is 6.5 eV where HSE06 gives 4.2.", "As the Fermi level rises through the gap, the defect's charge goes from +2 to +1, then 0. (+2/+1) lies 1.90 eV above the valence-band top and 3.78 eV below the conduction-band bottom. (+1/0) lies 4.85 eV above the valence-band top and 0.83 eV below the conduction-band bottom. No negative state was found to be stable in the gap.", "Counting from the valence-band top, the study from r²SCAN's energies, in HSE06's gap of 4.0 eV, has (+2/+1) at 1.87 eV; (+1/0) at 3.08 eV. That puts (+2/+1) 2.11 eV and (+1/0) 0.90 eV below HSE06's conduction-band bottom.", "At a charge of +2, its nearest Co (at first 1.91 Å away) moves about 0.1 Å outwards, and its nearest Ta (at first 1.97 Å away) moves about 0.2 Å outwards. At a charge of +1, with one unpaired electron and 89% of the atoms' spin on one Co, its nearest Co (at first 1.91 Å away) moves about 0.05 Å inwards, and its nearest Ta (at first 1.97 Å away) moves about 0.15 Å outwards. At a charge of 0, its nearest Co (at first 1.91 Å away) moves about 0.2 Å inwards, and its nearest Ta (at first 1.97 Å away) moves about 0.05 Å outwards.", "At a charge of +1, DD-RSH-CAM leaves a force of 1.2 eV/Å, net of any in the perfect cell, on an atom, so that state might gain up to some tenths of an eV by relaxing.", "No run was made at a negative charge, since the search stops where PBEsol shows no level of the defect's own for more electrons, so such a state isn't ruled out."]}, "run_times": {"this_property": ["Our DFT code, r²SCAN DFPT permittivity and Born charges with their ground state (10 atoms, 5×5×5 k-mesh, further k-points of its own for the field's response): 43 s on 4 vCPUs (AMD EPYC).", "Our DFT code, RPA@r²SCAN dielectric matrix at one q-point with its ground state (10 atoms, 4 k-points, 1,051 empty bands, 150 eV screening cutoff): 7 s on 16 vCPUs (AMD EPYC).", "Our DFT code, DD-RSH-CAM single point (10 atoms, 5×5×5 k-mesh): 18 s on 16 vCPUs (AMD EPYC).", "Our DFT code, DD-RSH-CAM's screened stand-in single point with band energies (10 atoms, 5×5×5 k-mesh, bands at 1 k-point): 26 s on 16 vCPUs (AMD EPYC).", "Our DFT code, r²SCAN single point (10 atoms, 5×5×5 k-mesh): 5 s on 4 vCPUs (AMD EPYC).", "Our DFT code, HSE06 single point with band energies (10 atoms, 5×5×5 k-mesh, bands at 1 k-point): 11 s on 16 vCPUs (AMD EPYC).", "Our DFT code, r²SCAN single point with band energies (10 atoms, 6×6×6 k-mesh, bands at 4 k-points): 6 s on 4 vCPUs (AMD EPYC).", "Our DFT code, r²SCAN DFPT Γ-point phonons, permittivity and Born charges with their ground state (10 atoms, 5×5×5 k-mesh, further k-points of its own for the field's response): 27 s on 16 vCPUs (AMD EPYC).", "pydefect, finite-size charge corrections, 8 runs: 2 to 4 s each on 4 vCPUs, summing to 19 s.", "Its runs, timed or not, include those on the perfect crystal, and the semilocal search for the defect's structures."]}}